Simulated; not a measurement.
{"film": "amorphous In–Ga–Zn oxide (In:Ga:Zn = 1:1:2)", "defect": "one H in an oxygen vacancy", "method": "Plane-wave PAW DFT in VASP 6.6.1, with the potentials In_d, Ga_d_GW, Zn, O and H, at 450 eV, in a periodic amorphous cell of about 72 metal atoms, made self-consistent at the one k-point (¼, ¼, ¼). Each run begins with a rough one in PBEsol, which in a charged cell gives a BRMIX warning, as it starts from neutral atoms. Every run is a single point at a structure that r²SCAN relaxed in our DFT code, in a cell that a learned potential had quenched. A defect's structure is a minimum from a search about one site. It needn't be the lowest there, nor its charge the stable one. The cell has one defect for about 100 O, and a uniform background cancels any charge. Its O are matched to the perfect film's by the least movement, which also names any vacant site, and a distance from the defect is from the nearest of that site and its H. r²SCAN and LAK are meta-GGAs, and HSE06 is a screened hybrid. A shift is a core electron's binding energy, as XPS sees it, less its element's mean in the perfect cell. An initial-state shift has no hole, and is that of the depth of r²SCAN's 1s level, for the metals too. A shift with the hole comes from the cost in total energy of taking an electron from one atom's O 1s, In 3d, Ga 2p or Zn 2p shell and out of the cell, while the valence electrons relax, without spin, and the atoms and the other core electrons are held. That cost less the 1s level's depth is set against its mean over eight O, or two atoms of that metal, drawn at random from the perfect cell, and the difference is added to the initial-state shift. A defect's cell is aligned with the perfect one on the levels of the half of the atoms that lie furthest from the defect. The atoms described are any hydroxyl's O, the nearest metal to any H on metal and, where electrons are trapped, the nearby metal or pair of metals whose spheres gain most s electrons in r²SCAN. Beside an H, those must also match the metals that hold the electrons in our DFT code. If that leaves no O or no metal, the most changed one is added, which is that within 4 Å whose 1s level the defect moves most, up or down. In, Ga and Zn count as bonded to O within 2.65, 2.35 and 2.5 Å, and to H within 2.45, 2.2 and 2.25, and H to O within 1.3.", "film's_making": "The film is modelled by 8 cubic, periodic and stoichiometric cells of 162 atoms, with no surface and no hydrogen of their own. A learned potential cooled each from a melt, at 30 K/ps from 1,900 to 700 K, at no pressure. Most compositions were cooled more slowly, but those like this one then tend to crystallise. r²SCAN relaxed the cells to zero pressure, though a cube keeps a shear stress of about 1 GPa, and aged them: it put a vacancy (neutral, and +2) or a proton at each O, or a hydride beside each metal atom, relaxed, undid that and relaxed again, and kept any form that was over 0.04 eV lower with no O–O or metal–metal bond. A wider search can still find lower ones. A sputtered or ALD film isn't made so, and its structure may differ.", "known_errors": "An initial-state shift can have the wrong sign beside a defect: in our first 450 or so defects, r²SCAN's hole added 0.4 to 1.0 eV at a hydroxyl, and took 0.3 to 1.0 eV from a metal with trapped electrons, 0.2 ± 0.1 from a hydride's metal and 0.1 ± 0.2 from an O beside a vacancy. Beside a charged defect that was alone, with no free carriers, the shifts would be roughly 0.2 eV higher for each positive charge and lower for each negative one, which can be 100% of them, and that isn't added. The few drawn atoms leave the zero of the shifts with a hole unsure by about 0.04 eV, or 8% of a shift of 0.5 eV. In five defects' cells, a cutoff of 600 eV or four k-points moved r²SCAN's shifts by at most 0.01 eV, or 2% of their mean size. Between gases, such shifts were within about 5% of those of PySCF with all electrons, though each metal had only two or three gases. No larger cell was tried, and no second code has repeated a film.", "lab_check": "Against hydroxyls' measured O 1s shifts in eight crystalline hydroxides and oxyhydroxides, r²SCAN's were 14% (0.16 eV) off on average, mostly too small, which passes our bar of 25%. LAK's and HSE06's were 12% off. In amorphous InGaZnO₄, ZnGa₂O₄ and ZnAl₂O₄, seven separations of O 1s from a metal's line, less the same in that metal's own oxide, were 92% (0.23 eV) off in r²SCAN, which misses that bar, though the sources themselves scatter by 0.1 to 0.3 eV. The shifts of metal–metal bonds in GaSe and InSe had the right sign and were 33% too small, but are too few for a test. No shift at a vacancy or a hydride was checked.", "series": "XPS shifts: single H atoms in oxygen vacancies in amorphous In–Ga–Zn oxide (In:Ga:Zn = 1:1:2)", "cell": {"name": "cell 8, site 130", "atoms_with_no_defect": "In18 Ga18 Zn36 O90", "side_Å": 12.73, "film's_density_g/cm³": 5.67}, "charge": "−1", "hydrogen_is": "H on metal", "metals_about_the_vacant_site_in_the_perfect_film": "InGaZn2", "atoms_within_4_Å_of_the_defect_or_described_below,_by_their_numbers_in_this_cell,_xyz_in_Å": "the vacant site: -1.41 -0.91 0.65; H 161: 0.00 0.00 0.00; Zn 60: 0.01 -0.78 -1.41; Ga 29: -0.62 -0.64 2.05; In 0: -1.90 -2.46 0.59; Ga 28: -0.26 1.70 0.04; O 126: -0.49 1.25 1.85; O 89: 1.02 1.87 -1.35; O 84: -3.33 -1.71 -0.85; O 139: 1.86 -1.11 -1.59; O 108: -0.87 -2.52 -1.48; Zn 68: 2.56 0.61 -1.12; O 144: -1.97 2.01 -0.63; O 160: -1.12 0.18 -2.68; Zn 69: -4.33 -0.63 0.50; O 125: -1.56 -1.09 3.63; O 91: 1.14 -0.97 2.65; O 99: -3.91 -2.54 1.71; O 118: -1.60 -4.37 1.46; Zn 52: -3.33 -1.99 3.46; In 6: -2.43 -1.54 -2.75; O 138: -4.34 0.79 1.99; Ga 27: 2.41 -2.64 -0.77; O 129: -0.03 3.74 0.13; O 72: 1.82 -3.28 0.81; O 119: 3.72 1.11 0.29", "about_this_form": ["Its H is bonded as at charge +1, and metals nearby trap the two further electrons. Except in Ga-rich films with no In, such forms nearly always lie over their site's form at +1 in HSE06, even with the Fermi level at the conduction edge."], "atoms": [{"line": "O 1s of atom 144", "is": "the most changed O within 4 Å", "neighbours_(and_how_many_O_each_metal_has)": "Ga at 1.86 Å (4 O), Zn at 1.91 Å (4 O), In at 2.03 Å (5 O)", "from_the_defect_Å": 2.88, "in_the_perfect_film": "Ga at 1.87 Å (4 O), Zn at 2.06 Å (5 O), In at 2.08 Å (5 O), Zn at 2.31 Å (5 O)", "moved_from_there_Å": 0.29, "initial-state_shift_in_r²SCAN_eV": -0.43, "of_which_the_change_from_the_perfect_film_eV": -0.6, "shift_with_the_hole_eV": {"r²SCAN": -0.27, "LAK": -0.26, "HSE06": -0.28}}, {"line": "Zn 2p of atom 60", "is": "the nearest metal to an H on metal", "neighbours": "O at 1.89, 1.95 and 1.95 Å; H at 1.61 Å; nearest metal In at 2.88 Å", "from_the_defect_Å": 1.61, "in_the_perfect_film": "O at 1.86, 2.00, 2.01 and 2.01 Å; nearest metal In at 2.86 Å", "moved_from_there_Å": 0.54, "initial-state_shift_in_r²SCAN_eV": -0.03, "of_which_the_change_from_the_perfect_film_eV": -0.01, "shift_with_the_hole_eV": {"r²SCAN": -0.5, "LAK": -0.61, "HSE06": -0.56}}, {"line": "In 3d of atom 0", "is": "a metal with a share of the trapped electrons", "neighbours": "O at 2.12, 2.16, 2.30 and 2.32 Å; nearest metal Ga at 2.66 Å", "from_the_defect_Å": 1.63, "in_the_perfect_film": "O at 2.07, 2.12, 2.15, 2.22, 2.26 and 2.52 Å; nearest metal Zn at 3.12 Å", "moved_from_there_Å": 0.73, "s_electrons_gained_in_r²SCAN": 0.13, "initial-state_shift_in_r²SCAN_eV": 0.01, "of_which_the_change_from_the_perfect_film_eV": 0.05, "shift_with_the_hole_eV": {"r²SCAN": -0.41, "LAK": -0.43, "HSE06": -0.45}}, {"line": "Ga 2p of atom 29", "is": "a metal with a share of the trapped electrons", "neighbours": "O at 1.89, 1.90 and 1.91 Å; nearest metal In at 2.66 Å", "from_the_defect_Å": 1.63, "in_the_perfect_film": "O at 1.83, 1.84, 1.85 and 1.86 Å; nearest metal Ga at 3.05 Å", "moved_from_there_Å": 0.26, "s_electrons_gained_in_r²SCAN": 0.07, "initial-state_shift_in_r²SCAN_eV": 0.01, "of_which_the_change_from_the_perfect_film_eV": 0.0, "shift_with_the_hole_eV": {"r²SCAN": -0.57, "LAK": -0.62, "HSE06": -0.59}}], "other_atoms_within_4_Å": {"columns": "the atom (and its neighbours), its distance from the defect in Å, its initial-state shift in r²SCAN, and the change in that from the perfect film, in eV", "rows": ["Ga 28 (4 O and 1 H, was 4 O) 1.72 -0.14 -0.38", "O 126 (InGa2) 2.29 -0.34 -0.57", "O 89 (Ga2Zn) 2.53 -0.18 -0.39", "O 84 (In3Zn) 2.56 -0.15 0.12", "O 139 (GaZn2) 2.69 -0.43 -0.15", "O 108 (In2Zn2) 2.74 -0.40 -0.10", "Zn 68 (4 O) 2.86 -0.43 0.00", "O 160 (In2Zn, was In2Zn2) 2.91 -0.37 -0.43", "Zn 69 (5 O) 2.93 0.04 -0.10", "O 125 (In2GaZn, was InGaZn) 2.98 -0.24 -0.14", "O 91 (Ga2Zn) 3.04 -0.17 -0.23", "O 99 (In2Zn2, was In2Zn) 3.17 -0.57 0.36", "O 118 (In2Ga) 3.56 -0.20 -0.21", "Zn 52 (4 O) 3.57 -0.35 0.20", "In 6 (6 O) 3.61 -0.21 0.01", "O 138 (Zn4) 3.64 0.35 0.06", "Ga 27 (4 O) 3.65 -0.32 0.15", "O 129 (InGa2Zn) 3.74 -0.16 -0.30", "O 72 (InGaZn) 3.84 -0.25 0.12", "O 119 (Ga2Zn) 3.90 -0.11 0.06"]}, "initial-state_shifts_in_r²SCAN_of_the_cell's_89_O": {"mean_change_from_the_perfect_film_of_the_15_within_4_Å_eV": -0.16, "greatest_eV": {"here": 0.77, "at_the_same_sites_in_the_perfect_film": 0.78}, "number_over_+0.8_eV": {"here": 0, "at_the_same_sites_in_the_perfect_film": 0}}, "rough_addition_to_the_shifts_beside_the_defect_if_it_were_alone,_with_no_background_or_free_carriers,_as_a_point_charge_in_the_film's_calculated_static_permittivity_eV": -0.23, "mean_seconds_for_one_hole_on_16_vCPUs,_with_the_last_two_starting_from_r²SCAN's_orbitals": {"the start in PBEsol": 288, "r²SCAN": 496, "LAK": 571, "HSE06": 2846}, "run_times": ["r²SCAN ground state, with core levels and field gradients, in VASP, 2 runs (162 atoms): 501 to 724 s each on 16 vCPUs (AMD EPYC).", "single points with a core hole in r²SCAN, then LAK, then HSE06, in VASP, 4 runs (162 atoms): 3,359 to 5,140 s each on 16 vCPUs (AMD EPYC, Intel Xeon).", "LAK ground state, with core levels and field gradients, in VASP (162 atoms): 866 s on 16 vCPUs (AMD EPYC).", "HSE06 ground state, with core levels and field gradients, in VASP (162 atoms): 3,264 s on 16 vCPUs (Intel Xeon)."]}